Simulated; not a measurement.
{"formula": "CuGaSeS", "space_group": "Cc", "property": "spin–orbit splittings at the band edges", "method": {"name": "r²SCAN with spin–orbit coupling", "program": "dft", "known_error": "In our tests on 11 semiconductors with no atom heavier than tellurium, r²SCAN's split-off energies were typically 5% under the measured ones (in Carrier and Wei, arXiv:cond-mat/0403409), while its gaps are usually too narrow, and its spin splittings have had only one test against measurement (Sakano et al., arXiv:1205.3005)."}, "notes": ["The bands, and so the gap, were made self-consistent with spin–orbit coupling, with no atom moved.", "The remaining notes are on the crystal's structure and ground state.", "r²SCAN puts Cu's and Ag's filled d levels too high, so such a compound's gap is typically 0.6 to 1.1 eV too narrow, and can close."], "caution": "Some of these results are doubtful; see the notes after them.", "values": {"r²SCAN_gap_without_the_coupling_eV": 0.9, "r²SCAN_gap_with_the_coupling_eV": 0.9, "valence_top_at": "Γ", "conduction_bottom_at": "Γ", "valence_spin_splitting_meV": 0, "valence_spin_splitting_coefficient_α_eV_Å": 0.21, "conduction_spin_splitting_meV": 0, "conduction_spin_splitting_coefficient_α_eV_Å": 0.22}, "measured": ["Measured on CuGaSSe (I-42d): band gap 2.08 eV (experimental value quoted from Samanta).", "Measured on CuGaSSe (I-42d): optical gap 1.92 eV (absorption)."], "structure": {"cell": {"a": 7.725, "b": 7.727, "c": 6.614, "beta": 125.33}, "sites": [["Cu", "4a", 0, 0.1403, 0], ["Ga", "4a", 0.0201, 0.3806, 0.5007], ["Se", "4a", 0.1366, 0.1216, 0.7502], ["S", "4a", 0.139, 0.3764, 0.2509]], "relaxed_in": "r²SCAN", "starting_structure": "a calculated one from the Open Quantum Materials Database"}, "ground_state": {"method": "r²SCAN", "program": "dft", "energy_above_hull_meV_per_atom": 5, "magnetic_order": "none"}, "notes_on_the_results": {"notes": ["r²SCAN's gap with the coupling, 0.90 eV, is well under HSE06's with spin–orbit coupling, 1.74, which can make the spin splittings many times too large.", "Without the coupling, the valence edge at Γ has three levels within 175 meV. With it, the second pair of levels there lies 143 meV lower than the first, and the third 188 meV lower. The closest fit to one threefold level has a split-off energy of 50 meV. That doesn't count as a value, since unrelated levels can fit an energy so far under their spread by chance.", "Without the coupling, the conduction edge isn't a threefold level that lies clear of the other bands, so it gets no split-off energy.", "Spins at the valence edge: the band's two branches lie within 1 meV of each other. Near Γ they part by 2αk, with a linear coefficient α of 0.21 eV Å roughly along [1 0 1], 0.12 along [0 1 0], and next to nothing at right angles to both. The spins mix Rashba's pattern with Dresselhaus's. Their component along any one axis makes up at most 77% of their squared length, with each direction of k weighted by its splitting squared. By the same measure, Rashba's pattern makes up 29%.", "Spins at the conduction edge: the band's two branches lie within 1 meV of each other. Near Γ they part by 2αk, with a linear coefficient α of 0.22 eV Å along [2 0 3], 0.18 along [0 1 0], and next to nothing at right angles to both. The spins circle round the point at right angles to k, in Rashba's pattern. Their component along any one axis makes up at most 60% of their squared length, with each direction of k weighted by its splitting squared. By the same measure, Rashba's pattern makes up 93%."]}, "run_times": {"this_property": ["r²SCAN+SOC single point with band energies (8 atoms, 100 k-points, with a search for the band edges over many further k-points): 25 s on 16 vCPUs (AMD EPYC)."]}}